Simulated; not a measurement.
{"formula": "EuMgCdAs2", "space_group": "P3m1", "property": "Mössbauer parameters", "of": {"nucleus": "151Eu"}, "method": {"name": "r²SCAN", "program": "dft", "known_error": "In our tests its isomer shifts missed 26 measured ones by 1.3 mm/s on average, of a range of 14."}, "notes": ["The parameters are for atoms at rest. Velocities are for the γ ray of 21.54 keV. The coupling is eQVzz, for the ground level's tabulated quadrupole moment Q of +903 mb (Stone, IAEA, INDC(NDS)-0833, 2021).", "The isomer shift is against EuF₃, from the density at the nucleus by a straight line that is fitted to the measured shifts of 26 sites. It spreads the shifts of Eu(II) about half as widely again as they are measured. For Eu(III) it has held only in oxides and a fluoride. Beside Cl and Br, r²SCAN left that ion partly divalent, and its shift 4 mm/s too low. We haven't compared this nucleus's calculated couplings with measured ones.", "Spin–orbit coupling is left out, which can move the gradients at and beside Eu. In our tests it moved some heavy elements' by next to nothing, and Bi's in Bi₂Se₃ by over half.", "The gradients are those of the magnetic state, whose order, uneven filling of the orbitals or slight distortion can give a site a gradient or an asymmetry that the structure's symmetry forbids.", "In a metal, Eu that is really trivalent or of intermediate valence can come out too nearly divalent, with a shift that is several mm/s too low.", "The remaining notes are on the crystal's structure and ground state.", "r²SCAN can make the volume of a compound of divalent Eu 5% too small.", "r²SCAN can choose the wrong magnetic order in a metal."], "caution": "The crystal's structure or ground state is in some doubt; see the notes after the results.", "values": {"sites": {"Eu": {"isomer_shift_mm_per_s": -11.6, "quadrupole_coupling_mm_per_s": 0.27, "Vzz_1e21_V_per_m2": 0.22, "asymmetry": 0, "Vzz_axis": "along c"}}}, "structure": {"cell": {"a": 4.423, "c": 7.267}, "sites": [["Eu", "1a", 0, 0, 0], ["Mg", "1b", "1/3", "2/3", 0.372], ["Cd", "1c", "2/3", "1/3", 0.6345], ["As", "1b", "1/3", "2/3", 0.7532], ["As", "1c", "2/3", "1/3", 0.2537]], "relaxed_in": "r²SCAN", "starting_structure": "a calculated one from the Open Quantum Materials Database"}, "ground_state": {"method": "r²SCAN", "program": "dft", "energy_above_hull_meV_per_atom": 0, "magnetic_order": "ferromagnetic", "kind_of_order_is_decided_in_this_method": false}, "notes_on_the_results": {"notes": ["No hyperfine field is given, since in our tests at Eu and Gd its contact part was 3 to 8 times the whole measured field.", "The remaining notes are on the crystal's structure and ground state.", "The magnetic order is undecided, since the lowest states are too close to rank with confidence.", "r²SCAN puts europium's filled 4f states too high, which often closes a gap, and then makes its magnetic order unreliable. In that functional the crystal's electrons nearly fill whole bands, so the real one may well be a semiconductor."]}, "run_times": {"this_property": ["r²SCAN single point with electric field gradients, 2 runs (5 atoms, spin-polarised): 52 s (1,944 k-points) and 2.1 min (3,600 k-points) on 16 vCPUs (Intel Xeon)."]}}